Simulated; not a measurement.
{"formula": "LaCuZnP2", "space_group": "P3m1", "property": "Pockels effect", "method": {"name": "r²SCAN perturbation theory for χ⁽²⁾, the Raman tensors, the Born charges and the vibrations at Γ, in a clamped cell at 0 K and at low optical frequency", "program": "The DFT code, with our own scripts for combining those by Veithen, Gonze and Ghosez's formula", "known_error": "The error of these figures isn't known, since our tests against measurement counted no such run."}, "notes": ["Copper's filled 3d levels lie too high in r²SCAN, which often makes the gap far too narrow, so the electrons' response may be several times too large."], "caution": "Some of these results are doubtful; see the notes after them.", "values": {"largest_r_pm_per_V": null, "largest_n3r_pm_per_V": null, "largest_n3r_over_the_permittivity_along_the_field_pm_per_V": null}, "structure": {"cell": {"a": 4.055, "c": 6.789}, "sites": [["La", "1a", 0, 0, 0], ["Cu", "1b", "1/3", "2/3", 0.349], ["Zn", "1c", "2/3", "1/3", 0.6084], ["P", "1b", "1/3", "2/3", 0.7153], ["P", "1c", "2/3", "1/3", 0.2556]], "relaxed_in": "r²SCAN", "starting_structure": "a calculated one from the Alexandria database"}, "ground_state": {"method": "r²SCAN", "program": "dft", "energy_above_hull_meV_per_atom": 0, "magnetic_order": "none"}, "notes_on_the_results": {"notes": ["This run failed a check, so its figures are only in these notes, as calculated, and aren't given as values. In r²SCAN the gap is only 0.26 eV, under our limit of 0.3 eV, below which a response of third order may be far off.", "The electrons' response keeps r²SCAN's own gap, which is about 0.3 eV on its k-mesh, though a mesh can miss the band edges. The cell is clamped, as above its acoustic resonances, so the part that a piezoelectric strain adds is left out.", "r in pm/V, with its electrons' and its ions' parts in brackets, and x along a and z along c: r₂₂ = +2.53 (+2.57, −0.04), r₅₁ = −1.56 (−2.08, +0.51), r₃₃ = +0.88 (−0.99, +1.87), r₁₃ = −0.64 (−2.27, +1.62), and symmetry gives the rest.", "The largest coefficient for any polarisation of the light and direction of the field is 3.29 pm/V, for light polarised at θ = 65° from z and φ = 30° from x, and a field at θ = 83° from z and φ = 30° from x. The clamped permittivity along that field is 24.5.", "Of that coefficient, taken as positive, the electrons give +3.91 pm/V and the ions −0.61. The ions' largest parts come from the vibrations at 239 cm⁻¹ (−0.73 pm/V, with its kinetic energy 82% on P) and 74 cm⁻¹ (+0.32 pm/V, with 47% on Zn, 35% on Cu and 17% on P).", "The electrons' refractive index n at low frequency is 3.943 for light polarised across c and 4.120 along it. A field E changes the refractive index n by −n³rE/2.", "The product n³r reaches 207 pm/V, for about the same light and field as r.", "The ratio of n³r to the clamped permittivity along the field reaches 8.46 pm/V, for about the same light and field as r.", "The remaining notes are on the crystal's structure and ground state.", "In r²SCAN, a gap as narrow as this crystal's is often half the real one, or less."]}, "run_times": {"this_property": ["r²SCAN DFPT Raman tensors and χ⁽²⁾ with their ground state (5 atoms, 144 k-points, 1,008-point k-mesh for the density and further k-points of its own for the field's response): 4.9 min on 16 vCPUs (AMD EPYC).", "r²SCAN DFPT Γ-point phonons, permittivity and Born charges with their ground state (5 atoms, 288 k-points, further k-points of its own for the field's response): 29 s on 16 vCPUs (AMD EPYC).", "Together these used 86 vCPU-minutes."]}}